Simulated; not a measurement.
{"formula": "Ba2Gd2Co4O11", "space_group": "P2/m", "property": "relaxed structure and formation energy", "method": {"name": "r²SCAN+U (U = 2.3 eV on Co)", "program": "dft", "known_error": "On oxides and halides with a U in our tests, it missed measured formation enthalpies by 0.03 eV per atom and volumes by 1% on average. Its competing phases and elements may have used any of our builds. Put on one zero, their energies agreed within 0.13 meV per atom in nine of ten, but about one magnetic run in fifty ended in another state."}, "notes": ["A learned potential took the relaxation's first steps, and DFT finished it. No distortion of lower symmetry was looked for, except any that an order of spins or orbitals brings, so the crystal may be unstable against one.", "The hull is built from a list of measured and predicted phases of these elements, in the same method. Most of those were relaxed by a learned potential and then loosely by DFT, which in a few left the potential's cell as it was.", "The energies of the metals with a U, and of O₂, F₂ and Cl₂, each have a shift that is fitted to measured formation enthalpies.", "The states at the Fermi level are averaged over about 0.1 eV.", "A label such as Co1 counts that element's sites, in the structure's order.", "The formation energy is relative to bcc Ba, ferromagnetic hcp Gd, Co's fitted energy and O₂'s fitted energy.", "r²SCAN+U can choose the wrong magnetic order, or give one to a crystal that really has none.", "With a U, an order of the d orbitals can distort a crystal far more than it really does."], "caution": "Some of these results are doubtful; see the notes after them.", "structure": {"cell": {"a": 7.612, "b": 3.911, "c": 7.815, "beta": 90.27}, "sites": [["Ba", "2m", 0.0002, 0, 0.7504], ["Gd", "2m", 0.4974, 0, 0.7717], ["Co", "2n", 0.2528, 0.5, 0.0012], ["Co", "2n", 0.2571, 0.5, 0.4992], ["O", "1b", 0, 0.5, 0], ["O", "1e", 0.5, 0.5, 0], ["O", "1f", 0, 0.5, 0.5], ["O", "2m", 0.2746, 0, 0.9999], ["O", "2m", 0.3062, 0, 0.5025], ["O", "2n", 0.2984, 0.5, 0.7295], ["O", "2n", 0.3048, 0.5, 0.2723]], "relaxed_in": "r²SCAN+U (U = 2.3 eV on Co)", "before_relaxation": {"source": "a calculated one from the Materials Project", "space_group": "Pmmm", "cell": {"a": 3.86, "b": 7.591, "c": 8.055}, "sites": [["Ba", "2q", 0, 0, 0.2565], ["Gd", "2r", 0, 0.5, 0.2262], ["Co", "2o", 0.5, 0.2496, 0], ["Co", "2p", 0.5, 0.2713, 0.5], ["O", "1b", 0.5, 0, 0], ["O", "1d", 0.5, 0, 0.5], ["O", "1f", 0.5, 0.5, 0], ["O", "2m", 0, 0.2739, 0], ["O", "2n", 0, 0.3165, 0.5], ["O", "4v", 0.5, 0.2956, 0.2628]]}}, "values": {"formation_energy_eV_per_atom": -2.264, "energy_above_hull_meV_per_atom": 54, "band_gap_eV": 0.0, "states_at_fermi_level_per_eV_per_atom": 0.1, "unenhanced_sommerfeld_coefficient_mJ_per_K2_per_mol_of_atoms": 0.25, "density_g_per_cm3": 7.14, "volume_Å3_per_atom": 12.25, "magnetic_order": "antiferromagnetic", "kind_of_order_is_decided_in_this_method": false, "net_moment_μB_per_formula_unit": 0.0, "dimensions_of_bonding": 3, "is_polar": false, "nearest_neighbours_Å": {"Co–O": 1.81, "Gd–O": 2.47, "Ba–O": 2.76}, "neighbours": {"Ba": "12 O at 2.76 to 3.05 Å [BaO₁₂ cuboctahedron]", "Gd": "10 O at 2.47 to 2.65 Å", "Co1": "6 O at 1.88 to 2.15 Å [CoO₆ octahedron, uneven bonds, angles 80 to 101°]", "Co2": "5 O at 1.81 to 1.99 Å [CoO₅ square pyramid]", "O1 and O3": "2 Co at 1.92 to 1.96 Å (180° apart) and 4 Ba at 2.76 to 2.77 Å", "O2": "2 Co at 1.88 Å (180° apart) and 4 Gd at 2.65 Å", "O4 and O5": "2 Co at 1.96 to 1.99 Å (158 to 170° apart), 2 Gd at 2.47 to 2.62 Å and 2 Ba at 2.85 to 3.05 Å", "O6 and O7": "2 Co (1 at 1.81 to 1.83 and 1 at 2.15 Å) (158 to 161° apart), 2 Gd at 2.49 Å and 2 Ba at 3.00 to 3.04 Å"}, "shortest_distances_of_other_pairs_Å": {"Gd–Co": 3.25, "Ba–Co": 3.37, "Gd–Gd": 3.57, "Co–Co": 3.7, "Ba–Gd": 3.79, "Ba–Ba": 3.9}, "lowest_mixture_of_other_formulas": [{"formula": "Ba8Co7O21", "space_group": "Cc", "share_of_atoms": 0.271, "formation_energy_eV_per_atom": -2.042, "structure_is_from": "the Materials Project"}, {"formula": "Co3O4", "space_group": "Fd-3m", "share_of_atoms": 0.263, "formation_energy_eV_per_atom": -1.309, "structure_is_from": "the Materials Project"}, {"formula": "Gd2O3", "space_group": "Ia-3", "share_of_atoms": 0.263, "formation_energy_eV_per_atom": -3.81, "structure_is_from": "the Materials Project"}, {"formula": "Ba2Co2O5", "space_group": "P2_1", "share_of_atoms": 0.203, "formation_energy_eV_per_atom": -2.057, "structure_is_from": "our own calculations"}], "energy_above_that_mixture_meV_per_atom": 54}, "measured": ["The measured magnetic order of its Co atoms is antiferromagnetic, down to 2 K, by SQUID magnetometry, on a detwinned single crystal (Taskin et al., arXiv:cond-mat/0501706, 2005).", "A real order can be non-collinear, or repeat over a longer distance than any of the few arrangements that are calculated."], "notes_on_the_results": {"notes": ["The crystal's structure is within 0.1 Å of space group Pmmm.", "The crystal's relaxation began in space group Pmmm with 19 atoms in the primitive cell, and didn't keep that symmetry.", "Through its 12 O, Ba shares faces with 4 Ba, 2 Gd and 8 Co, and corners with 4 Ba and 8 Gd. Through its 10 O, Gd shares faces with 2 Ba, 3 Gd and 4 Co, edges with 1 Gd and 4 Co, and corners with 8 Ba and 2 Gd. Through its 6 O, Co1 shares faces with 4 Ba and 4 Gd, and corners with 6 Co (Co–O–Co 158 to 180°). Through its 5 O, Co2 shares faces with 4 Ba, edges with 4 Gd, and corners with 5 Co (Co–O–Co 158 to 180°).", "Another structure of this formula, one from the Materials Project in space group Pmmm too, with much the same sites but 2% smaller in volume, lies 12 meV per atom above the crystal.", "The magnetic order is undecided, since the lowest states are too close to rank with confidence.", "Occupations of the d shells' natural orbitals, out of 1 for each spin, with U = 2.3 eV on Co: Co1, majority 1.00 × 2, 0.99, 0.95, 0.81 and minority 0.99, 0.98, 0.23, 0.13, 0.12; Co2, majority 1.00 × 3, 0.98, 0.90 and minority 0.99, 0.45, 0.27, 0.23, 0.17.", "The electrons with a U may settle in several states, and this is the lowest that a search found in this cell. The orbitals with a U have less symmetry than the starting structure, and the atoms were free to follow.", "The crystal comes out as a metal with its U, which suits insulators: a U favours moments, and an order of charges or orbitals that would open a gap can be missed."]}, "run_times": {"relaxation_and_ground_state": ["r²SCAN+U single point, 5 runs (spin-polarised): from 23 s to 57 s (both of those: 19 atoms, 54 k-points) on 4 vCPUs (AMD EPYC), summing to 3.9 min.", "r²SCAN+U single point, 49 runs (spin-polarised, light settings): from 16 s (19 atoms, 108 k-points) to 5.2 min (38 atoms, 72 k-points) on 16 vCPUs (AMD EPYC), summing to 52 min.", "r²SCAN+U search for the lowest filling of the orbitals, 2 runs (spin-polarised, light settings): 1.9 min (38 atoms, 8 k-points) and 18 min (19 atoms, 12 k-points) on 4 vCPUs (AMD EPYC).", "r²SCAN+U relaxation, 9 runs (spin-polarised): from 59 s (19 atoms, 160 k-points, 6 steps) to 4.3 min (38 atoms, 224 k-points, 4 steps) on 16 vCPUs (AMD EPYC), summing to 20 min.", "r²SCAN+U single point with band energies (38 atoms, 224 k-points, bands at 148 k-points, spin-polarised): 4.7 min on 16 vCPUs (AMD EPYC).", "Together these used 22 vCPU-hours."]}}